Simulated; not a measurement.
{"formula": "Mn3PtTe8", "space_group": "R-3m", "property": "magnetic ground state among collinear orders", "method": {"name": "r²SCAN+rVV10", "program": "dft", "known_error": "On metals of V to Ni other than oxides and halides in our tests, it told rightly whether a magnet has a net moment or is an antiferromagnet in 82 of 96, made strong magnets' net moments 14% too large on average, and gave moments to 13 of 22 that have no magnetic order. Its competing phases and elements may have used any of our builds. Put on one zero, their energies agreed within 0.13 meV per atom in nine of ten, but about one magnetic run in fifty ended in another state."}, "notes": ["The moments are spins alone, and a site's is that within a sphere whose radius is about 0.4 of its atom's shortest bond.", "A label such as Te1 counts that element's sites, in the structure's order.", "The values with spin–orbit coupling rest on a further run, with no atom moved and the spins started along c. All the others leave it out.", "The polarisation is averaged over about 0.1 eV.", "Moments that are too large can reverse the polarisation's sign, as they do in iron.", "In our tests, without rVV10, r²SCAN made most magnetic metals' net moments too large, a few by over half. A weak moment can be several times too large, and even a large one may not be real."], "caution": "Some of these results are doubtful; see the notes after them.", "structure": {"cell": {"a": 7.774, "c": 18.574}, "sites": [["Mn", "9d", 0.5, 0, 0.5], ["Pt", "3b", 0, 0, 0.5], ["Te", "6c", 0, 0, 0.2487], ["Te", "18h", 0.168, 0.832, 0.0856]], "relaxed_in": "r²SCAN+rVV10", "starting_structure": "a calculated one from the Alexandria database"}, "values": {"magnetic_order": "ferromagnetic", "kind_of_order_is_decided_in_this_method": true, "net_moment_μB_per_formula_unit": 9.37, "magnetisation_T": 0.34, "site_moments_μB": {"Mn": 3.63, "Te1": -0.21, "Te2": -0.14}, "spin_polarisation_at_fermi_level_percent": 55, "with_spin_orbit": {"sizes_of_spin_moments_μB": {"Mn": 3.65, "Te": 0.15}, "net_spin_moment_μB_per_formula_unit": 9.52}, "without_it_on_the_same_k_points": {"sizes_of_spin_moments_μB": {"Mn": 3.64, "Te": 0.14}, "net_spin_moment_μB_per_formula_unit": 9.52}, "list_of_orders": [{"order": "parallel spins", "energy_meV_per_magnetic_atom": 0}, {"order": "spins opposed in none of the Mn–Mn pairs at 3.89 Å, half at 6.59 Å and none at 6.73 Å", "energy_meV_per_magnetic_atom": 14.8}, {"order": "spins opposed in none of the Mn–Mn pairs at 3.89 Å, all at 6.59 Å and none at 6.73 Å", "energy_meV_per_magnetic_atom": 23}, {"order": "spins opposed in 1/3 of the Mn–Mn pairs at 3.89 Å, 1/3 at 6.59 Å and 2/3 at 6.73 Å", "energy_meV_per_magnetic_atom": 39}]}, "ground_state": {"method": "r²SCAN+rVV10", "program": "dft", "energy_above_hull_meV_per_atom": 36}, "notes_on_the_results": {"notes": ["By their coarse meshes of k-points, the list's energies can be several meV off.", "This is the lowest state found from eight collinear starts. The list's distances and energies, per Mn, are from rougher runs with fewer k-points, on the structure relaxed from parallel spins. With the two compared states relaxed and with the full k-points, the best other state of short period (spins opposed in none of the pairs at 3.89 Å, all at 6.59 Å and none at 6.73 Å) lies 19.5 meV per Mn higher. An order that turns over less often, as with two layers up and two down, or unevenly, as with one spin in four, lies closer to parallel spins, at +9.0 meV per Mn with the full k-points, but isn't counted as the best other state. The list leaves out further states, from +47 up."]}}